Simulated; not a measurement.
{"material": "amorphous Sb₂₈Te₇₂", "nominal_atomic_percent": {"Sb": 28.0, "Te": 72.0}, "how_its_cells_were_made": "A learned potential (a NEP) cooled 6 melts of about 100 atoms (starting temperature 1200 K) at 0.7 to 2.1 K/ps, under 0.3 GPa, and another, PET-MAD, annealed them. VASP, in r²SCAN+rVV10 without spin, then relaxed each glass's atoms and volume at 0 K. The melts were cooled under a load, which was chosen to bring six trial glasses near their measured densities. So fast a quench leaves more disorder than a real glass has, and the composition may really crystallise or unmix.", "remarks": ["Some of these results are doubtful; see the notes after them."], "cell": "Number 4 of 5. One cell's values scatter about the glass's.", "atoms_in_the_cell": {"Sb": 28, "Te": 72}, "structure": {"method": "A learned potential's quench, last relaxed in r²SCAN+rVV10 by our DFT code.", "cubic_cell_side_angstrom": 15.309, "positions_angstrom": {"Sb": [[7.05, 11.13, 11.47], [12.85, 5.78, 4.06], [3.23, 5.92, 10.63], [13.18, 9.63, 6.79], [7.2, 2.46, 3.26], [4.56, 13.51, 3.14], [7.34, 4.48, 10.06], [13.27, 13.28, 0.35], [3.68, 9.22, 3.42], [6.22, 7.96, 6.21], [10.35, 0.66, 1.71], [11.23, 12.16, 11.91], [2.47, 10.6, 11.48], [2.56, 4.58, 14.1], [6.9, 6.72, 2.36], [9.78, 5.44, 13.59], [12.78, 13.63, 8.46], [3.44, 0.58, 6.16], [3.66, 4.9, 4.64], [0.32, 3.26, 6.83], [1.01, 1.94, 3.06], [11.49, 12.82, 4.55], [4.7, 14.43, 12.99], [9.49, 11.52, 0.72], [8.87, 12.37, 7.82], [11.1, 4.72, 9.89], [5.93, 8.49, 12.33], [15.1, 4.17, 11.02]], "Te": [[10.56, 7.36, 4.71], [7.78, 14.97, 12.36], [9.93, 2.39, 3.96], [6.53, 0.52, 6.46], [9.67, 8.15, 8.41], [10.09, 8.33, 2.19], [9.87, 3.0, 12.11], [5.4, 5.79, 8.6], [2.66, 11.93, 4.71], [4.65, 12.34, 10.65], [0.51, 14.57, 12.16], [12.93, 15.19, 2.55], [3.42, 3.24, 7.11], [14.05, 12.15, 5.71], [0.44, 0.47, 5.41], [13.96, 11.8, 12.7], [2.1, 2.77, 11.97], [13.13, 3.67, 15.17], [2.18, 13.02, 13.73], [7.22, 10.17, 8.76], [2.8, 0.04, 9.01], [10.59, 13.73, 14.55], [12.28, 6.9, 8.32], [3.38, 8.02, 5.99], [0.6, 7.19, 1.4], [3.81, 2.35, 3.22], [6.37, 12.72, 14.62], [7.31, 4.23, 0.95], [13.0, 9.43, 13.85], [14.7, 7.46, 5.46], [9.72, 10.77, 5.67], [14.66, 0.28, 14.49], [14.84, 1.53, 9.33], [1.33, 11.99, 8.47], [11.54, 11.16, 9.1], [12.55, 5.91, 12.92], [2.49, 14.83, 1.64], [7.15, 0.03, 9.5], [0.91, 10.68, 0.72], [12.69, 3.48, 6.09], [0.3, 9.26, 3.22], [12.22, 2.23, 8.67], [0.9, 6.45, 12.75], [6.45, 9.69, 3.91], [13.22, 6.68, 1.31], [6.64, 13.12, 5.88], [6.84, 0.11, 1.52], [8.89, 13.86, 2.96], [12.71, 8.21, 11.26], [3.69, 9.4, 13.76], [0.51, 5.64, 8.74], [9.84, 9.26, 14.14], [8.87, 6.92, 10.78], [4.75, 1.46, 14.9], [11.19, 14.67, 10.67], [0.19, 9.47, 8.47], [6.74, 5.34, 4.99], [7.17, 8.6, 14.96], [12.35, 1.63, 13.33], [3.82, 8.61, 9.86], [7.06, 2.13, 13.34], [10.36, 4.17, 0.76], [3.98, 12.12, 7.17], [0.5, 12.96, 2.23], [9.13, 3.99, 7.95], [4.46, 11.55, 0.97], [4.87, 1.45, 10.22], [11.86, 10.62, 2.05], [5.0, 5.5, 12.97], [4.12, 6.58, 1.86], [10.95, 14.75, 6.6], [0.68, 4.59, 4.2]]}}, "density": {"method": "The volume that VASP's r²SCAN+rVV10 gave after the learned potential's quench.", "known_error": "It was about 4% under the measured density in 32 chalcogenide glasses and films.", "g_per_cm3": 5.83}, "thermal_conductivity": {"method": "Calculated by the harmonic theory of Allen and Feldman, in r²SCAN+rVV10 without spin, by our plane-wave PAW DFT code. That relaxed the cell's atoms again at its volume, to 0.003 eV/Å, and found its force constants by perturbation theory, at 300 eV and Γ. They were interpolated to 4×4×4 wavevectors, with the long-ranged forces of the Born charges. A mode's diffusivity sums its couplings to the others by the heat flux, and we gave that sum's delta function a Gaussian's standard deviation of 0.26 meV, which is four spacings of the lower half of the modes. The modes have Bose–Einstein statistics, and the structure is frozen at every temperature. Anharmonicity, the long free paths of sound waves, any electrons' heat and a film's interfaces are left out.", "known_error": "It usually reads low, and it failed its check on changes. For about 35 chalcogenide glasses and films at room temperature, it gave a median of about 0.75 of the measured value, and 0.6 to 1.15 for eight in ten. Most bulk selenides read about 0.7, as did Ge₂Sb₂Te₅, the best-measured film, while one laboratory's films and two Te-rich glasses mostly read high. It followed the changes among bulk Ge–Ga–Se glasses, but among like tellurides it did worse than assuming none. Other temperatures are unchecked, and many such glasses soften or crystallise below 600 K.", "at_300_k_w_per_m_k": 0.149, "along_x_y_and_z_at_300_k_w_per_m_k": [0.139, 0.155, 0.152], "by_temperature_w_per_m_k": {"100 K": 0.139, "150 K": 0.145, "200 K": 0.147, "250 K": 0.148, "300 K": 0.149, "400 K": 0.149, "500 K": 0.15, "600 K": 0.15}}, "dielectric_response": {"method": "Perturbation theory in r²SCAN+rVV10 by our DFT code, on one shifted k-point, with the ions' part from the harmonic modes at Γ. One soft mode can dominate that part in a cell.", "known_error": "These weren't checked against measurements, and defect levels in a quenched cell's gap can inflate them. In 99 chalcogenide cells the electronic constant was a median 6% above that of a method in VASP, and the static one 9%. In this cell, the program warned that the k-points may be too few for this response.", "electronic_dielectric_constant": 21.0, "static_dielectric_constant": 49.6, "mean_born_charges_e": {"Sb": 3.41, "Te": -1.33}}, "notes_on_the_results": {"remarks": ["2 of the 6 melts showed Bragg peaks at first, and ended amorphous only when cooled again, faster.", "1 of the 6 melts ended with crystallites or stacked layers, and is left out."]}, "run_times": ["r²SCAN+rVV10 relaxation, perturbation theory with a field and Allen–Feldman sums in our DFT code (100 atoms): 3,581 s on 16 vCPUs (AMD EPYC)."]}